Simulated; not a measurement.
{"formula": "Cu2AgAu", "space_group": "Cm", "property": "electric field gradients and quadrupole couplings", "method": {"name": "r²SCAN", "program": "dft", "known_error": "These runs use's own PAW data, which differ from the ground state's."}, "notes": ["The gradients are for atoms at rest. Vzz is the tensor's principal value of largest size. A coupling is the size of eQVzz/h, for the isotope's tabulated quadrupole moment Q (Stone, IAEA, INDC(NDS)-0833, 2021). A site's number counts its element's sites in the structure's order.", "Spin–orbit coupling is left out, which can move the gradients at and beside Au. In our tests it moved some heavy elements' by next to nothing, and Bi's in Bi₂Se₃ by over half."], "caution": "Some of these results are doubtful; see the notes after them.", "structure": {"cell": {"a": 9.453, "b": 2.812, "c": 4.559, "beta": 107.63}, "sites": [["Cu", "2a", 0, 0, 0], ["Cu", "2a", 0.2821, 0, 0.7096], ["Ag", "2a", 0.5277, 0, 0.5191], ["Au", "2a", 0.7517, 0, 0.1878]], "relaxed_in": "r²SCAN", "starting_structure": "a calculated one from the Alexandria database"}, "values": {"sites": {"Cu1": {"Vzz_1e21_V_per_m2": -1.31, "asymmetry": 0.18, "isotope": "63Cu", "quadrupole_coupling_size_MHz": 6.97, "highest_NQR_line_MHz": 3.51}, "Cu2": {"Vzz_1e21_V_per_m2": -1.18, "asymmetry": 0.71, "isotope": "63Cu", "quadrupole_coupling_size_MHz": 6.29, "highest_NQR_line_MHz": 3.4}, "Ag": {"Vzz_1e21_V_per_m2": -1.77, "asymmetry": 0.33}, "Au": {"Vzz_1e21_V_per_m2": 6.66, "asymmetry": 0.61, "Vzz_axis": "at 39° to its shortest bond (to Cu)", "isotope": "197Au", "quadrupole_coupling_size_MHz": 88.1, "highest_NQR_line_MHz": 46.7}}}, "ground_state": {"method": "r²SCAN", "program": "dft", "energy_above_hull_meV_per_atom": 67, "magnetic_order": "none"}, "notes_on_the_results": {"notes": ["By Löwdin's projections in the DFT code, Au's d orbitals hold 9.76 electrons, and dxy + dx²−y² − (dxz + dyz)/2 − dz² is −0.02, with z along the axis of Vzz. These counts move charge from anions to cations, so they compare only between sites with like neighbours, and to about 0.03 electron. A positive imbalance makes Vzz more positive, but uneven p orbitals, which aren't counted, often outweigh it.", "The gradient at Au is less sure than the known error says. Those of linear gold(I) were 11 to 38% too small, and those of square-planar gold(III) up to 1.9 mm/s off, most of all where the measured one is near zero.", "At Cu1, Cu2 and Ag, a coarser mesh of k-points may change the gradient by up to a quarter, or by 0.04 × 10²¹ V/m² where it is small."]}, "run_times": {"this_property": ["r²SCAN single point with electric field gradients (4 atoms, 19,200 k-points): 89 s on 16 vCPUs (Intel Xeon).", "r²SCAN single point with electric field gradients on a coarser k-mesh as a check (4 atoms, 7,290 k-points): 4.4 min on 4 vCPUs (Intel Xeon).", "r²SCAN single point (4 atoms, 3,888 k-points): 30 s on 16 vCPUs (AMD EPYC).", "Together these used 49 vCPU-minutes."]}}